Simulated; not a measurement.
{"formula": "RbHgRhCl6", "space_group": "P312", "property": "orbital make-up of the electronic states", "method": {"name": "r²SCAN+rVV10, with Löwdin's projections of the states", "program": "our DFT code", "known_error": "In our tests on 61 crystals, our DFT code and VASP agreed within 0.05 eV on a centre and 1 point on a share nine times in ten, but another choice of orbitals often changes a share by 10 to 60% of itself, and typically moves a centre by 0.1 eV, or by 0.3 for an early metal's d and 0.7 for a metal's p."}, "notes": ["Our DFT code projects the states on free atoms' orbitals, made orthogonal by Löwdin's method, and our own script averages over energy, so counts and shares are approximate.", "A shell's centre is the mean energy of the middle 80% of its filled states, over all its element's atoms, and its marks are the means around their 10% and 90% points. Its count includes its share of the bonds, so a formally empty shell has one too.", "Energies are from the valence-band top, and states are counted down to −12 eV, or −17 for Rb 4p, Hg 5d and Cl 3p. A shell may have gaps between its marks, so its centre is a mean and needn't be a level. Weight in a distant band can pull a mark far out, and the centre too.", "The shares of the highest filled and the lowest empty state are means over any states that are degenerate with them. Those within 0.3 eV can differ, since a flatter band nearby can outweigh that state.", "The rest of the states lies in shells that aren't named, such as most elements' outer s, or in no orbital, as between the atoms. Most metals' empty p shells aren't projected on, so their neighbours' counts and shares take in part of that weight.", "These states are calculated without spin–orbit coupling, which would split Hg 5d and Rb 4p.", "The remaining notes are on the crystal's structure and ground state.", "In our tests on compounds of Rh, Ir, Pd, Pt or Au with oxygen or a halogen, the gap in r²SCAN+rVV10 was typically 30 to 50% narrower than HSE06's, which may itself be too wide."], "structure": {"cell": {"a": 6.578, "c": 7.04}, "sites": [["Rb", "1a", 0, 0, 0], ["Hg", "1d", "1/3", "2/3", 0.5], ["Rh", "1f", "2/3", "1/3", 0.5], ["Cl", "6l", 0.3829, 0.0391, 0.6942]], "relaxed_in": "r²SCAN+rVV10", "starting_structure": "a calculated one from the Alexandria database"}, "values": {"filled_shells": {"Rb 4p": {"electrons_per_atom": 6.0, "centre_eV": -9.39, "lower_mark_eV": -9.4, "upper_mark_eV": -9.3}, "Hg 5d": {"electrons_per_atom": 10.0, "centre_eV": -5.47, "lower_mark_eV": -5.8, "upper_mark_eV": -3.3}, "Rh 4d": {"electrons_per_atom": 7.6, "centre_eV": -2.0, "lower_mark_eV": -4.3, "upper_mark_eV": -0.1}, "Cl 3p": {"electrons_per_atom": 5.5, "centre_eV": -2.36, "lower_mark_eV": -4.6, "upper_mark_eV": -0.6}}, "shares_within_0.3_eV_of_the_valence_band_top_percent": {"Rh 4d": 55, "Cl 3p": 41, "Hg 5d": 2, "the rest": 2}, "shares_within_0.3_eV_of_the_conduction_band_bottom_percent": {"Rh 4d": 51, "Cl 3p": 42, "the rest": 7}, "shares_of_the_highest_filled_state_percent": {"Rh 4d": 54, "Cl 3p": 44, "Hg 5d": 2, "the rest": 1}, "shares_of_the_lowest_empty_state_percent": {"Rh 4d": 51, "Cl 3p": 41, "the rest": 8}}, "ground_state": {"method": "r²SCAN+rVV10", "program": "our DFT code", "energy_above_hull_meV_per_atom": 45, "magnetic_order": "none"}, "notes_on_the_results": {"notes": ["The highest energy at which Rb 4p holds most of the states is −9.29 eV, and the next band begins 3.40 eV above that."]}, "run_times": {"this_property": ["Our DFT code, r²SCAN+rVV10 single point with density of states (9 atoms, 100 k-points, 800-point k-mesh for the density of states): 26 s on 16 vCPUs (Intel Xeon)."]}}